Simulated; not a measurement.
{"formula": "BaCa2RuO5", "space_group": "Immm", "property": "Mössbauer parameters", "of": {"nucleus": "99Ru"}, "method": {"name": "r²SCAN", "program": "dft", "known_error": "In our tests its isomer shifts missed 11 measured ones by 0.06 mm/s on average, of a range of 1.9."}, "notes": ["The parameters are for atoms at rest. Velocities are for the γ ray of 89.4 keV. The coupling is eQVzz, for the excited level's tabulated quadrupole moment Q of +231 mb (Stone, IAEA, INDC(NDS)-0833, 2021).", "The hyperfine field rests on the calculated magnetic order, leaves out its orbital and dipolar parts, which can be as large, and isn't given as a value. In our tests on two oxides, with parallel spins, it was 0.9 and 2.9 times the measured one.", "The isomer shift is against Ru metal, from the density at the nucleus by a straight line that is fitted to the measured shifts of 11 sites. Four of those are complex ions, which we calculated in salts of our own choice. We haven't compared this nucleus's calculated couplings with measured ones.", "The gradients are those of the magnetic state, whose order, uneven filling of the orbitals or slight distortion can give a site a gradient or an asymmetry that the structure's symmetry forbids.", "The gradient at Ru depends on how its open d shell is filled, which spin–orbit coupling, left out here, can change. In our tests on four salts of Fe with nearly degenerate d orbitals, the splittings were mostly 1.6 to 3 times too large.", "The remaining notes are on the crystal's structure and ground state.", "Without a U, r²SCAN can turn an insulating oxide or halide with moments into a metal.", "r²SCAN can give a metal moments that are too large, or that the real one lacks, and can choose the wrong order."], "caution": "Some of these results are doubtful; see the notes after them.", "structure": {"cell": {"a": 3.872, "b": 5.803, "c": 11.128}, "sites": [["Ba", "2a", 0, 0, 0], ["Ca", "4j", 0.5, 0, 0.2878], ["Ru", "2c", 0.5, 0.5, 0], ["O", "2d", 0.5, 0, 0.5], ["O", "8l", 0, 0.2356, 0.3661]], "relaxed_in": "r²SCAN", "starting_structure": "a calculated one, made by putting other elements into a structure from the Materials Project or the Crystallography Open Database and relaxing it with the learned potential PET-OMat"}, "values": {"sites": {"Ru": {"isomer_shift_mm_per_s": -0.24, "quadrupole_coupling_mm_per_s": -0.8, "Vzz_1e21_V_per_m2": -10.3, "asymmetry": 0.39, "Vzz_axis": "along a (towards a neighbouring O)", "contact_hyperfine_field_T": null}}}, "ground_state": {"method": "r²SCAN", "program": "dft", "energy_above_hull_meV_per_atom": 39, "magnetic_order": "antiferromagnetic"}, "notes_on_the_results": {"notes": ["At Ru, a coarser mesh of k-points changes the quadrupole coupling by 0.08 mm/s.", "At Ru the calculation gives a contact hyperfine field of size 32.3 T.", "By Löwdin's projections, Ru's d orbitals hold 6.25 electrons, and dxy + dx²−y² − (dxz + dyz)/2 − dz² is −0.25, with z along the axis of Vzz. These counts move charge from anions to cations, so they compare only between sites with like neighbours, and to about 0.03 electron. A positive imbalance makes Vzz more positive, but uneven p orbitals, which aren't counted, often outweigh it.", "The remaining notes are on the crystal's structure and ground state.", "The ground state leaves out spin–orbit coupling, which is strong on Ru, and can change or remove the moments, and with them the order and any gap."]}, "run_times": {"this_property": ["r²SCAN single point with electric field gradients, 2 runs (18 atoms, spin-polarised): 39 s (432 k-points) and 55 s (800 k-points) on 16 vCPUs (AMD EPYC).", "r²SCAN single point (18 atoms, 432 k-points, spin-polarised): 51 s on 16 vCPUs (AMD EPYC).", "Together these used 39 vCPU-minutes."]}}